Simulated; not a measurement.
{"formula": "Ba2Mg6Zn3", "space_group": "P-62m", "property": "optical response and colour of a metal", "method": {"name": "r²SCAN", "program": "dft", "known_error": "In our tests on 21 metals, its reflectance near 633 nm missed the measured one by 4 percentage points in the median, but by 19 to 28 in copper, TiN and AuAl₂, and in an earlier test by 38 in VN."}, "notes": ["The spectrum is that of independent particles, without local fields or spin–orbit coupling. The free electrons' damping isn't calculated, but taken as 0.1 eV. The transitions between bands are smeared by 0.1 eV, and their lifetimes, which would smooth peaks and dips, are left out.", "A reflectance is a flat surface's at normal incidence, and the colour is that of its mirror reflection in daylight. They and ε are means over polarisations. The film is free-standing and has that mean ε, and the sunlight is AM1.5G. The sphere is far smaller than the wavelength, and a value for a range is a mean over photon energy.", "The lowest plasmon is taken as the first energy at which ε₁ rises through zero with an ε₂ under 2, or under 5 if that zero is sharp. The strongest peak of energy loss can lie far higher. Over 8 eV ε₁ often grazes zero, so the plasmon can be many eV wide, and another zero could have counted. Its energy hasn't been tested against measurement."], "structure": {"cell": {"a": 8.699, "c": 4.64}, "sites": [["Ba", "2c", "1/3", "2/3", 0], ["Mg", "3f", 0.2009, 0, 0], ["Mg", "3g", 0.716, 0, 0.5], ["Zn", "3g", 0.3764, 0, 0.5]], "relaxed_in": "r²SCAN", "starting_structure": "a calculated one from the Alexandria database"}, "values": {"unscreened_plasma_energy_of_free_electrons_eV": 3.84, "least_unscreened_plasma_energy_over_polarisations_eV": 3.17, "polarisation_of_plasmon_and_onset": "along c", "lowest_plasmon_eV": 9.48, "interband_onset_eV": null, "reflectance_percent": {"450 nm": 59, "550 nm": 61, "633 nm": 72, "650 nm": 75}, "permittivity_at_633_nm": {"ε1": -10, "ε2": 7.7}, "interband_ε2": {"0.5 eV": 99, "0.75 eV": 57, "1 eV": 41, "1.25 eV": 29, "1.5 eV": 17, "2 eV": 7.7, "3 eV": 6.4, "5 eV": 2.0}, "plasmonic_quality_−ε1/ε2_at_633_nm": 1.4, "colour_CIELAB": {"L*": 84, "a*": 3, "b*": 3, "C*": 4}, "sunlight_absorbed_by_an_opaque_piece_percent": 27, "daylight_through_a_10_nm_film_percent": 39, "width_of_hyperbolic_range_eV": 0.0, "absorption_of_a_small_sphere_in_water_um2_per_um3": {"400 to 700 nm": 27, "700 to 1350 nm": 3.3}, "mean_interband_ε2_from_800_to_2500_nm": 43}, "ground_state": {"method": "r²SCAN", "program": "dft", "energy_above_hull_meV_per_atom": 84, "magnetic_order": "none"}, "notes_on_the_results": {"notes": ["The free electrons' plasma energy is 3.84 eV (3.2 across c and 4.9 along c). The plasmon is given for light polarised along c, where the crystal conducts best. With the transitions between bands, the lowest plasmon lies at 9.48 eV, where that polarisation's ε₁ rises through zero and ε₂, with the free electrons' part, is 0.36.", "For light polarised along c, the ε₂ of the transitions between bands is already over 1 at 0.3 eV, the lowest energy that is looked at, so no onset is given. A clear window, in which it stays under 1 just above the plasmon, is looked for only where the plasmon lies under 5 eV.", "At 633 nm, depending on the polarisation, it reflects 71% across c and 74% along c, a contrast of 2 points by the unrounded values.", "Between 0.5 and 5 eV, a small sphere of it in water absorbs with its most prominent peak at 4.90 eV, where its cross-section for each volume is 216 μm² per μm³ and ε is −3.1 + 2.1i for the polarisation that absorbs most. The sphere's plasmon needs ε₁ near −3.5 and a small ε₂."]}, "run_times": {"this_property": ["r²SCAN single point with independent-particle optics (11 atoms, 250 k-points, 154 bands, k·p interpolation between the k-points): 1.9 min on 4 vCPUs (AMD EPYC)."]}}